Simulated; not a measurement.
{"formula": "Mg5PdIn2", "space_group": "I4/mmm", "property": "orbital make-up of the electronic states", "method": {"name": "r²SCAN, with Löwdin's projections of the states", "program": "our DFT code", "known_error": "In our tests on 61 crystals, our DFT code and VASP agreed within 0.05 eV on a centre and 1 point on a share nine times in ten, but another choice of orbitals often changes a share by 10 to 60% of itself, and typically moves a centre by 0.1 eV, or by 0.3 for an early metal's d and 0.7 for a metal's p."}, "notes": ["Our DFT code projects the states on free atoms' orbitals, made orthogonal by Löwdin's method, and our own script averages over energy, so counts and shares are approximate.", "A shell's centre is the mean energy of the middle 80% of its filled states, over all its element's atoms, and its marks are the means around their 10% and 90% points. Its count includes its share of the bonds, so a formally empty shell has one too.", "Energies are from the Fermi level, and states are counted down to −12 eV, or −17 for In 5s and In 5p. A shell may have gaps between its marks, so its centre is a mean and needn't be a level. Weight in a distant band can pull a mark far out, and the centre too.", "Densities of states are of both spins, and are converged to about 5%, except beside narrow peaks and in dips. Those at the Fermi level are averaged over about 0.1 eV, so beside a steep edge they take in its tail.", "These states are calculated without spin–orbit coupling, which would split In 5p."], "caution": "Some of these results are doubtful; see the notes after them.", "structure": {"cell": {"a": 4.343, "c": 17.302}, "sites": [["Mg", "2a", 0, 0, 0], ["Mg", "8g", 0, 0.5, 0.1148], ["Pd", "2b", 0, 0, 0.5], ["In", "4e", 0, 0, 0.2468]], "relaxed_in": "r²SCAN", "starting_structure": "a calculated one from the Alexandria database"}, "values": {"filled_shells": {"Pd 4d": {"electrons_per_atom": 9.6, "centre_eV": -3.09, "lower_mark_eV": -3.8, "upper_mark_eV": -2.2}, "In 5s": {"electrons_per_atom": 1.4, "centre_eV": -5.57, "lower_mark_eV": -8.8, "upper_mark_eV": -1.5}, "In 5p": {"electrons_per_atom": 2.9, "centre_eV": -3.12, "lower_mark_eV": -7.0, "upper_mark_eV": -0.7}}, "states_at_the_fermi_level_per_eV_per_atom": 0.35, "mean_states_per_eV_per_atom_in_ranges_from_the_fermi_level": {"−1.5 to 0 eV": 0.35, "−0.3 to 0 eV": 0.37, "0 to 0.3 eV": 0.33, "0 to 1.5 eV": 0.36}, "shares_at_the_fermi_level_percent": {"In 5p": 26, "In 5s": 7, "Pd 4d": 5, "the rest": 62}, "states_at_the_fermi_level_per_eV_per_atom_of_its_element": {"Pd 4d": 0.13, "In 5s": 0.098, "In 5p": 0.36}}, "ground_state": {"method": "r²SCAN", "program": "our DFT code", "energy_above_hull_meV_per_atom": 77, "magnetic_order": "none"}, "notes_on_the_results": {"notes": ["Within 1.5 eV of the Fermi level the density of states, per eV and atom and averaged over about 0.1 eV, is highest (0.42) at +0.95 eV. Within 1.5 eV of the Fermi level it is lowest (0.31) at −0.80 eV.", "The rest of the states lies in shells that aren't named, such as most elements' outer s, or in no orbital, as between the atoms. At the Fermi level it is so large that the named shells are a poor description. Most metals' empty p shells aren't projected on, so their neighbours' counts and shares take in part of that weight."]}, "run_times": {"this_property": ["Our DFT code, r²SCAN single point with density of states (8 atoms, 9×9×9 k-mesh, 16×16×16 k-mesh for the density of states): 14 s on 16 vCPUs (AMD EPYC)."]}}